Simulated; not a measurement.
{"formula": "Sr2MnGaTe5", "space_group": "Cmc2_1", "property": "magnetic ground state among collinear orders", "method": {"name": "r²SCAN+rVV10", "program": "dft", "known_error": "On metals of V to Ni other than oxides and halides in our tests, it told rightly whether a magnet has a net moment or is an antiferromagnet in 82 of 96, made strong magnets' net moments 14% too large on average, and gave moments to 13 of 22 that have no magnetic order. Its competing phases and elements may have used any of our builds. Put on one zero, their energies agreed within 0.13 meV per atom in nine of ten, but about one magnetic run in fifty ended in another state."}, "notes": ["The moments are spins alone, and a site's is that within a sphere whose radius is about 0.4 of its atom's shortest bond.", "A label such as Te2 counts that element's sites, in the structure's order.", "The values with spin–orbit coupling rest on a further run, with no atom moved and the spins started along c. All the others leave it out.", "The polarisation is averaged over about 0.1 eV.", "Moments that are too large can reverse the polarisation's sign, as they do in iron.", "In our tests, without rVV10, r²SCAN made most magnetic metals' net moments too large, a few by over half. A weak moment can be several times too large, and even a large one may not be real."], "caution": "Some of these results are doubtful; see the notes after them.", "structure": {"cell": {"a": 4.248, "b": 20.368, "c": 13.264}, "sites": [["Sr", "4a", 0, 0.1109, 0], ["Sr", "4a", 0, 0.1178, 0.3648], ["Mn", "4a", 0, 0.2279, 0.631], ["Ga", "4a", 0, 0.4301, 0.2139], ["Te", "4a", 0, 0.0459, 0.6024], ["Te", "4a", 0, 0.2772, 0.9928], ["Te", "4a", 0, 0.3032, 0.2614], ["Te", "4a", 0, 0.3593, 0.678], ["Te", "4a", 0, 0.4894, 0.385]], "relaxed_in": "r²SCAN+rVV10", "starting_structure": "a calculated one from the Alexandria database"}, "values": {"magnetic_order": "ferromagnetic", "kind_of_order_is_decided_in_this_method": false, "net_moment_μB_per_formula_unit": 4.01, "magnetisation_T": 0.16, "site_moments_μB": {"Mn": 4.16, "Te2": -0.15, "Te3": -0.14}, "spin_polarisation_at_fermi_level_percent": 87, "with_spin_orbit": {"sizes_of_spin_moments_μB": {"Mn": 4.18, "Te": {"from": 0.0, "to": 0.14}}, "net_spin_moment_μB_per_formula_unit": 4.06}, "without_it_on_the_same_k_points": {"sizes_of_spin_moments_μB": {"Mn": 4.17, "Te": {"from": 0.0, "to": 0.15}}, "net_spin_moment_μB_per_formula_unit": 4.02}, "list_of_orders": [{"order": "parallel spins", "energy_meV_per_magnetic_atom": 0}, {"order": "spins opposed in none of the Mn–Mn pairs at 4.25 Å, none at 7.02 Å and all at 10.40 Å", "energy_meV_per_magnetic_atom": 2.2}, {"order": "spins opposed in none of the Mn–Mn pairs at 4.25 Å, half at 7.02 Å and all at 10.40 Å", "energy_meV_per_magnetic_atom": 6.4}, {"order": "spins opposed in none of the Mn–Mn pairs at 4.25 Å, half at 7.02 Å and none at 10.40 Å", "energy_meV_per_magnetic_atom": 6.9}, {"order": "spins opposed in all of the Mn–Mn pairs at 4.25 Å, half at 7.02 Å and half at 10.40 Å", "energy_meV_per_magnetic_atom": 23}]}, "ground_state": {"method": "r²SCAN+rVV10", "program": "dft", "energy_above_hull_meV_per_atom": 70}, "notes_on_the_results": {"notes": ["By their coarse meshes of k-points, the list's energies can be several meV off.", "The magnetic order is undecided, since the lowest states are too close to rank with confidence. One of them has opposed spins and no net moment, and the values are for another.", "This is the lowest state found from eight collinear starts. The list's distances and energies, per Mn, are from rougher runs with fewer k-points, on the structure relaxed from parallel spins. With the full k-points, and relaxed only where that promised a gain, the best other state lies 2.0 meV per Mn higher. The list leaves out further states, from +11.3 up.", "The minority spin has a gap of 0.97 eV, with the Fermi level within 0.05 eV of its lower edge."]}}